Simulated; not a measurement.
{"film": "amorphous In–Ga–Zn oxide (In:Ga:Zn = 1:3:2)", "defect": "one added H", "method": "Plane-wave PAW DFT in VASP 6.6.1, with the potentials In_d, Ga_d_GW, Zn, O and H, at 450 eV, in a periodic amorphous cell of about 72 metal atoms, made self-consistent at the one k-point (¼, ¼, ¼). Each run begins with a rough one in PBEsol, which in a charged cell gives a BRMIX warning, as it starts from neutral atoms. Every run is a single point at a structure that r²SCAN relaxed in our DFT code, in a cell that a learned potential had quenched. A defect's structure is a minimum from a search about one site. It needn't be the lowest there, nor its charge the stable one. The cell has one defect for about 100 O, and a uniform background cancels any charge. Its O are matched to the perfect film's by the least movement, which also names any vacant site, and a distance from the defect is from the nearest of that site and its H. r²SCAN and LAK are meta-GGAs, and HSE06 is a screened hybrid. A quadrupole coupling, as NMR sees it, is C_Q = eQV_zz/h, where V_zz is the largest principal value in size of the electric field gradient at the nucleus, with the atoms at rest and no spin. η is that tensor's asymmetry, from 0 to 1, and near 1 the sign of C_Q means little. Q is 2.85783 for ²H, −25.58 for ¹⁷O, 772 for ¹¹⁵In, 107 for ⁷¹Ga and 122 for ⁶⁷Zn, in mb (Pyykkö, Mol. Phys. 116, 1328, 2018), the last good to 8%. The cores are frozen, so their polarisation is left out. The atoms described are any H, any hydroxyl's O, the nearest metal to any H on metal and, where electrons are trapped, the nearby metal or pair of metals whose spheres gain most s electrons in r²SCAN. Beside an H, those must also match the metals that hold the electrons in our DFT code. If that leaves no O or no metal, the most changed one is added, which is that within 4 Å whose 1s level the defect moves most, up or down. In, Ga and Zn count as bonded to O within 2.65, 2.35 and 2.5 Å, and to H within 2.45, 2.2 and 2.25, and H to O within 1.3.", "film's_making": "The film is modelled by 8 cubic, periodic and stoichiometric cells of 168 atoms, with no surface and no hydrogen of their own. A learned potential cooled each from a melt, at 10 K/ps from 1,900 to 700 K, at no pressure. r²SCAN relaxed the cells to zero pressure, though a cube keeps a shear stress of about 1 GPa, and aged them: it put a vacancy (neutral, and +2) or a proton at each O, or a hydride beside each metal atom, relaxed, undid that and relaxed again, and kept any form that was over 0.04 eV lower with no O–O or metal–metal bond. A wider search can still find lower ones. A sputtered or ALD film isn't made so, and its structure may differ.", "known_errors": "Against PySCF's r²SCAN with all electrons in 11 small molecules, the gradients at In, Ga and Zn were on average 10 to 12% too small with the usual potentials, and 2 to 4% with semicore ones, which free the next s and p shells. With either they were about 4% too small at O, and 3% too large at H. In four cells of amorphous InGaZnO₄, semicore potentials raised In's by 10%, Ga's by 9% and Zn's by 4%. No value here is corrected for that. In five defects' cells with the usual potentials, a cutoff of 600 eV or four k-points moved an element's in r²SCAN by under 1% on average. No larger cell was tried, and no second code has repeated a film.", "lab_check": "Against seven measured couplings of Zn, Ga and O in crystalline oxides and hydroxides, r²SCAN's median miss was 20%, which misses our bar of 15%, LAK's 20% and HSE06's 18%. r²SCAN's were 20 to 26% too small at three Ga, 43% at the one Zn, and up to 17% too large at three O. With semicore potentials, which we tried afterwards, its median miss was 18%. We found none at In or H, or in a film.", "series": "Quadrupole couplings: added H atoms in amorphous In–Ga–Zn oxide (In:Ga:Zn = 1:3:2)", "cell": {"name": "cell 6, site 142", "atoms_with_no_defect": "In12 Ga36 Zn24 O96", "side_Å": 12.77, "film's_density_g/cm³": 5.48}, "charge": "+1", "hydrogen_is": "a hydroxyl", "atoms_within_4_Å_of_the_defect_or_described_below,_by_their_numbers_in_this_cell,_xyz_in_Å": "H 168: 0.00 0.00 0.00; O 87: 0.96 -0.27 -0.11; O 121: -1.64 0.26 0.23; Zn 54: 0.57 -1.70 -1.39; Ga 27: 1.57 -0.22 1.67; O 140: 0.00 -0.31 2.62; Zn 49: -1.73 2.14 -0.39; O 104: 1.26 1.86 1.65; O 142: -0.03 2.56 -1.23; Ga 29: -1.93 -0.20 2.12; O 81: -1.19 -1.47 -2.18; Ga 30: 1.37 2.64 -0.02; Ga 28: -2.97 -0.53 -0.86; Zn 56: -0.45 2.28 2.59; O 112: 1.94 -1.08 -2.77; O 113: 1.70 -2.17 2.29; O 88: 0.71 -3.46 -0.63; O 153: 2.93 2.24 -0.89; Ga 45: -0.05 -2.13 3.20; Ga 13: -1.60 -0.25 -3.52; O 133: -1.89 -2.02 2.71; O 98: 3.41 0.05 1.87; O 126: -3.33 -2.10 0.07; Zn 71: 3.41 -1.23 -1.56; O 119: -3.02 0.34 -2.53; Ga 32: 0.24 2.50 -3.06; O 154: -1.39 3.54 1.21", "about_this_form": ["The film doesn't go back once this defect is undone, so its changes include a lasting rearrangement."], "nuclei": [{"nucleus": "²H of atom 168", "is": "a hydroxyl's H", "neighbours_(and_how_many_O_each_metal_has)": "nearest O at 1.002 and 1.68 Å; its O has Ga at 1.88 Å (5 O), Zn at 1.96 Å (4 O)", "C_Q_MHz": {"r²SCAN": 0.189, "LAK": 0.186, "HSE06": 0.189}, "η": {"r²SCAN": 0.12, "LAK": 0.12, "HSE06": 0.12}}, {"nucleus": "¹⁷O of atom 87", "is": "a hydroxyl's O", "neighbours_(and_how_many_O_each_metal_has)": "Ga at 1.88 Å (5 O), Zn at 1.96 Å (4 O); H at 1.002 Å", "from_the_defect_Å": 1.0, "in_the_perfect_film": "Ga at 1.89 Å (5 O), Ga at 1.90 Å (4 O), Zn at 1.95 Å (4 O), Zn at 2.32 Å (5 O)", "moved_from_there_Å": 0.59, "in_the_perfect_film_in_r²SCAN": {"C_Q_MHz": 3.21, "η": 0.22}, "C_Q_MHz": {"r²SCAN": 5.36, "LAK": 5.22, "HSE06": 5.51}, "η": {"r²SCAN": 0.79, "LAK": 0.93, "HSE06": 0.76}}, {"nucleus": "⁶⁷Zn of atom 71", "is": "the most changed metal within 4 Å", "neighbours": "O at 1.90, 1.95, 2.00 and 2.03 Å; nearest metal Zn at 2.88 Å", "from_the_defect_Å": 3.94, "in_the_perfect_film": "O at 1.95, 1.98, 2.03, 2.09 and 2.32 Å; nearest metal Zn at 2.82 Å", "moved_from_there_Å": 0.22, "in_the_perfect_film_in_r²SCAN": {"C_Q_MHz": -22.6, "η": 0.33}, "C_Q_MHz": {"r²SCAN": -24.1, "LAK": -24.3, "HSE06": -25.5}, "η": {"r²SCAN": 0.18, "LAK": 0.17, "HSE06": 0.16}}], "other_atoms_within_4_Å": {"columns": "the atom (and its neighbours), its distance from the defect in Å, C_Q in MHz in the perfect film in r²SCAN, the same here in r²SCAN, LAK and HSE06, and η here in r²SCAN", "rows": ["O 121 (Ga2Zn) 1.67 4.47 3.93 3.75 4.05 0.61", "Zn 54 (4 O) 2.27 22.6 12.8 13.1 13.1 0.40", "Ga 27 (5 O) 2.30 -24.4 -23.2 -23.5 -24.1 0.58", "O 140 (Ga3) 2.64 3.80 3.68 3.40 3.82 0.73", "Zn 49 (4 O) 2.78 31.3 32.7 33.0 33.1 0.65", "O 104 (Ga2Zn2) 2.78 -2.78 -2.07 -2.03 -2.13 0.54", "O 142 (Ga2Zn) 2.84 5.67 5.77 5.41 5.96 0.37", "Ga 29 (5 O) 2.88 -12.6 -12.4 -12.6 -12.9 0.69", "O 81 (GaZn2) 2.89 -3.47 -2.71 -2.64 -2.81 0.17", "Ga 30 (4 O) 2.98 12.9 13.8 13.8 14.4 0.60", "Ga 28 (4 O) 3.13 25.5 24.7 24.9 25.4 0.64", "Zn 56 (4 O) 3.48 -26.2 -25.7 -25.9 -26.6 0.34", "O 112 (GaZn3) 3.55 2.61 2.74 2.62 2.82 0.78", "O 113 (InGa2Zn) 3.58 -1.16 -1.50 -1.38 -1.62 0.38", "O 88 (InGaZn) 3.59 6.60 6.54 6.11 6.76 0.22", "O 153 (InGa2) 3.80 5.44 5.17 4.85 5.35 0.01", "Ga 45 (5 O) 3.84 14.6 13.9 13.9 14.4 0.68", "Ga 13 (4 O) 3.87 -20.2 -18.7 -18.7 -19.5 0.33", "O 133 (Ga3) 3.88 4.58 4.63 4.25 4.84 0.49", "O 98 (In2GaZn) 3.88 2.40 -2.58 -2.50 -2.70 0.73", "O 126 (Ga3) 3.94 6.41 6.43 6.07 6.59 0.24", "O 119 (Ga2Zn) 3.95 -3.73 -3.52 -3.37 -3.64 0.74", "Ga 32 (4 O) 3.96 7.5 11.9 11.8 12.4 0.67", "O 154 (Ga2Zn2) 3.99 3.01 3.27 3.11 3.37 0.92"]}, "run_times": ["r²SCAN ground state, with core levels and field gradients, in VASP, 2 runs (168 to 169 atoms): 760 to 1,169 s each on 16 vCPUs (AMD EPYC).", "LAK ground state, with core levels and field gradients, in VASP (169 atoms): 1,204 s on 16 vCPUs (AMD EPYC).", "HSE06 ground state, with core levels and field gradients, in VASP (169 atoms): 3,866 s on 16 vCPUs (AMD EPYC)."]}